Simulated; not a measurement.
{"step": "Mo(NH)Br2* → Mo(HBr)NBr*", "face": "β-Mo₂N(001)", "about": "Part of a network of reactions for the thermal atomic layer deposition of Mo2N on itself. The slab was cut from the crystal at rev-vdW-DF2's lattice (a = 4.244, c = 7.987 Å), and is 10.3 Å thick, with its lowest 67% of atoms held and Mo and N outermost. In rev-vdW-DF2 it had the lowest surface energy of 12 endings with the film's own formula, of 8 low-index faces that aren't polar, each in its smallest cell. In rev-vdW-DF2's tests of this slab with Cl, CO and an adatom, a finer k-mesh than the energies' moved an energy of adsorption by up to 0.03 eV (1.3%), a wider cell (where the site was the same) by 0.01 eV (0.4%), and more held layers by 0.01 eV (0.6%), where the percentages are of those energies' mean size. In rev-vdW-DF2 3.5% of the bulk crystal's phonon modes are imaginary, down to 125i cm⁻¹, so it may distort, though this slab didn't. By that functional's static energies this ending would take up more N wherever the film is stable, so a lone fragment here binds to a face that would probably be partly covered. Vibrations are taken on a rigid slab, so by the reduced mass the stretch of a bond to one of its N, other than H's, can be a quarter or more too low. The film is taken to be this form of the crystal, though it may grow in another, or be amorphous.", "method": "Plane-wave PAW DFT in our DFT code. rev-vdW-DF2 made the structures and vibrations, from starts that learned potentials proposed, and r²SCAN+rVV10, optB88-vdW and RPBE are single points on those structures. optB88-vdW is close kin to rev-vdW-DF2, so their agreement shows little, and RPBE has no dispersion, so it binds large fragments too weakly. A star marks what is adsorbed. Each fragment is alone in its cell on a clean face, where a film that grows is crowded and rough. Energies are electronic, with no zero-point energy unless they say so. The slab is Mo72N36, with its lowest 72 atoms held, in a cell of 1.08 nm² by 27.5 Å, with a dipole correction. Its k-mesh is 2×2 shifted for structures and 3×3 shifted for energies, which are extrapolated from a Gaussian smearing of 0.2 eV. Each energy had a search for lower electronic states. rev-vdW-DF2's also tested for a magnet, and the other methods have spin only where it found one. Wavenumbers are with the slab held still, so by the reduced mass the stretch of a bond to one of its atoms is too low, by up to about half where that atom is much the lighter. Reactants and products are each at their lowest found, and apart, from runs that aren't among those timed here. Atoms count as bonded within 1.22 times the sum of their covalent radii plus 0.1 Å, and hollows of different stacking aren't told apart.", "search": "The learned potential PET-MAD began 36 scans and 80 guesses with the bonds half made, and refined the lowest, which it also tried at 24 other places. Another learned potential climbed from 32 copies of the lowest tops. DFT tried 2 of the lowest paths, and a lower one may exist. Moves between sites and conformers are taken to be faster than the step. One calculator jumped between all these structures, which is the likely cause of any warning on its trajectory's energy.", "known_errors": ["Against 15 barriers of small molecules on Ru, Rh, Ir and NiAl, derived from measurements (three are those of functionals that match molecular beams, one of them RPBE), the mean absolute error was 0.41 eV (46% of the mean size) in rev-vdW-DF2, 0.50 (55%) in r²SCAN+rVV10, 0.35 (39%) in optB88-vdW and 0.16 (18%) in RPBE. On average rev-vdW-DF2 put the 7 from the gas 0.56 eV (77%) too low, the 5 splittings on the surface 0.29 eV (31%) too low and the 3 recombinations 0.28 eV (22%) too high. In rev-vdW-DF2, 29 differences between them of over 0.2 eV (0.87 on average) were 58% off, and 86% had the right sign. So rev-vdW-DF2 missed our pass mark (0.2 eV and 25%, with differences under 50% off and 85% right in sign). RPBE met it. Trends between faces are barely tested. No measured case had a halogen, a precursor or a large ligand, or was on Mo or a silicide.", "In all 26 whole reactions that were checked against tabulated enthalpies (of metal halides, carbonyls and RuO₄), all four methods put the way from the gaseous precursor to the film too far uphill, by a mean 1.6 to 1.9 eV a molecule (47% to 57% of the mean size). Their spread doesn't show this error, and how it's shared among the steps is unknown.", "A random 162 steps were searched again on PET-MAD alone, about three times as hard and from another seed. In rev-vdW-DF2 its top was over 0.1 eV lower (about 14% of a typical barrier) in 24, and that much higher in 11. Only 10 of the lower ones were converged saddles that lead to the products, and those were at most 0.5 eV lower.", "As a test of the program alone, VASP made r²SCAN+rVV10 single points on the same structures for 1099 steps of smaller fragments without spin. Its barriers differed from our DFT code's by a mean 0.004 eV (0.6% of their mean size), and by at most 0.03."], "outcome": "The top is a saddle that was converged on DFT's forces, with a negative curvature along its mode. DFT relaxations from its two sides gave the structures before and after it. Those could stop at 0.05 eV/Å, so either may be a shelf and no true minimum.", "top_above_the_reactants_eV": {"r²SCAN+rVV10": 2.63, "optB88-vdW": 2.39, "RPBE": 2.01}, "reaction_energy_eV": {"rev-vdW-DF2": 1.75, "r²SCAN+rVV10": 1.99, "optB88-vdW": 1.77, "RPBE": 1.54, "range": "0.45 eV, 26% of their mean size (0.24 eV without RPBE)", "signs": "agree"}, "rates": {"about": "By transition-state theory, at kT/h over the highest in free energy of the top and the two sides, with no tunnelling, diffusion or count of equivalent paths. Where two fragments meet, a constant is per site, and is to be multiplied by both coverages. The adsorbate's atoms vibrate harmonically on a rigid slab, with imaginary modes and those under 50 cm⁻¹ raised to that, which understates the entropy of what is loosely bound.", "°C": [200, 300, 400], "forward": {"rev-vdW-DF2_zero_point_change_to_the_top_eV": -0.14, "rev-vdW-DF2_prefactor_over_the_top_at_300_°C_per_s": "9.3e+13", "log10_rate_constant_per_s": {"rev-vdW-DF2": [-10.5, -6.1, -3.1], "r²SCAN+rVV10": [-12.6, -7.9, -4.6], "optB88-vdW": [-10.1, -5.8, -2.8], "RPBE": [-6.1, -2.5, 0.0], "range": [6.5, 5.4, 4.6], "range_without_RPBE": [2.5, 2.1, 1.8]}}, "backward": {"rev-vdW-DF2_zero_point_change_to_the_top_eV": -0.01, "rev-vdW-DF2_prefactor_over_the_top_at_300_°C_per_s": "1.1e+13", "log10_rate_constant_per_s": {"rev-vdW-DF2": [6.0, 7.2, 8.1], "r²SCAN+rVV10": [6.4, 7.6, 8.4], "optB88-vdW": [6.6, 7.8, 8.6], "RPBE": [8.1, 9.0, 9.6], "range": [2.1, 1.8, 1.5], "range_without_RPBE": [0.6, 0.6, 0.5]}}}, "in_rev-vdW-DF2": {"apart": {"Mo(NH)Br2*": "Mo to 4 Mo and 1 N; Br to 1 Mo (×2); N to 2 Mo", "Mo(HBr)NBr*": "Mo to 4 Mo; Br to 1 Mo; N to 2 Mo"}, "along_the_path": {"before": {"eV_against_the_top_on_the_structures_mesh": -2.06, "parting_N4–H5_Å": 1.03, "forming_Br2–H5_Å": 3.67, "bonded": "Mo to 3 Mo and 1 N; Br to 1 Mo; N to 1 Mo"}, "top": {"eV_against_the_top_on_the_structures_mesh": 0.0, "parting_N4–H5_Å": 3.1, "forming_Br2–H5_Å": 1.45, "bonded": "Mo to 3 Mo and 1 N; Br to 1 Mo; N to 1 Mo"}, "after": {"eV_against_the_top_on_the_structures_mesh": -0.15, "parting_N4–H5_Å": 4.35, "forming_Br2–H5_Å": 1.48, "bonded": "Mo to 3 Mo and 1 N; Br to 1 Mo; N to 1 Mo"}}, "at_the_top": {"bonds_to_the_slab_Å": {"Mo1–N(s)": [2.11], "Mo1–Mo(s)": [2.38, 2.82, 3.1], "Br3–Mo(s)": [2.71], "N4–Mo(s)": [1.93]}, "own_bonds_Å": {"Mo1–Br2": 2.78, "Mo1–Br3": 2.61, "Mo1–N4": 1.83, "Br2–H5": 1.45}, "bader_charge_e": -0.5, "bader_charges_e": {"Mo1": 1.08, "Br2": -0.11, "Br3": -0.56, "N4": -1.06, "H5": 0.15}, "work_function_eV": {"clean": 4.15, "with_it": 3.77}, "d_band_centre_of_the_bonded_atoms_when_clean_eV": -0.32, "largest_move_of_a_slab_atom_Å": 0.3, "wavenumbers_cm-1": "123i 28 32 44 86 98 123 137 179 196 251 342 504 691 2390", "structure_Å": "Mo1 0.00 0.00 1.66; Br2 -1.33 1.05 3.87; Br3 2.26 1.00 2.50; N4 -0.87 -1.61 1.79; H5 -1.63 -0.23 4.46; Mo(s) -0.88 1.04 -0.29; N(s) 0.93 -0.69 -0.10; Mo(s) 2.26 1.03 -0.21; Mo(s) -0.91 -2.00 -0.10"}}, "run_times": ["a search for a fragment's poses with the learned potential PET-MAD (113 atoms): 822 s on 16 vCPUs (Intel Xeon).", "a search for a step's saddles with the learned potential PET-MAD (113 atoms): 2,310 s on 16 vCPUs (AMD EPYC).", "rev-vdW-DF2 search for a saddle and its ends in our DFT code, with the learned potential PET-MAD choosing the steps, 2 runs (113 atoms): 1,857 to 2,861 s each on 16 vCPUs (AMD EPYC, Intel Xeon).", "rev-vdW-DF2 relaxation of a slab in our DFT code (108 atoms): 56 s on 16 vCPUs (AMD EPYC).", "rev-vdW-DF2 single point on a slab in our DFT code, with a search for lower electronic states, 3 runs (108 to 113 atoms): 31 to 1,487 s each on 16 vCPUs (AMD EPYC, Intel Xeon).", "r²SCAN+rVV10 single point on a slab in our DFT code, with a search for lower electronic states, 2 runs (108 to 113 atoms): 227 to 353 s each on 16 vCPUs (AMD EPYC, Intel Xeon).", "optB88-vdW single point on a slab in our DFT code, with a search for lower electronic states, 2 runs (108 to 113 atoms): 95 to 210 s each on 16 vCPUs (Intel Xeon).", "RPBE single point on a slab in our DFT code, with a search for lower electronic states, 2 runs (108 to 113 atoms): 77 to 122 s each on 16 vCPUs (AMD EPYC, Intel Xeon).", "searches for saddles and their ends with a learned potential, and not DFT (113 atoms): 47 s on one shared H100.", "rev-vdW-DF2 force constants of an adsorbate by finite differences in our DFT code (113 atoms): 556 s on 16 vCPUs (AMD EPYC)."]}